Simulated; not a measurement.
{"formula": "Ti6Ir7Al16", "space_group": "Fm-3m", "property": "electron–phonon coupling and superconductivity", "method": {"name": "An attempt at harmonic phonons and their coupling to the electrons by linear response in PBEsol, with spin–orbit coupling", "program": "dft", "known_error": "In our tests on 11 heavy superconductors it gave 0.4 to 3.4 times the measured transition temperatures, and typically 0.8 times."}, "notes": ["The second relaxation has no spin–orbit coupling.", "It's in PBEsol since we don't run r²SCAN's linear response with spin–orbit coupling."], "values": {"electron_phonon_coupling_lambda": null, "superconducting_temperature_K": null}, "structure": {"cell": {"a": 12.08}, "sites": [["Ti", "24e", 0.3226, 0, 0], ["Ir", "4a", 0, 0, 0], ["Ir", "24d", 0, 0.25, 0.25], ["Al", "32f", 0.1203, 0.1203, 0.1203], ["Al", "32f", 0.3417, 0.3417, 0.3417]], "relaxed_in": "r²SCAN", "starting_structure": "a calculated one from the Materials Project"}, "ground_state": {"method": "r²SCAN", "program": "dft", "energy_above_hull_meV_per_atom": 33, "magnetic_order": "none"}, "notes_on_the_results": {"notes": ["No value is given. In PBEsol it has an imaginary harmonic phonon, of 8.6i meV at q = (1, 0, 0) in the reciprocal axes of the cell that is given. The crystal may distort, or be held by its atoms' own motion, or the functional may be wrong. In that phonon, Ti has 89% of the atoms' mean square displacement. Of the mean square motion between Ti and its nearest neighbours (Al), nearly all is across the bonds. For the linear response, the crystal was first relaxed again in PBEsol, where its volume is 0.7% smaller."]}, "run_times": {"this_property": ["PBEsol single point, 2 runs (29 atoms): 10 s (3×3×3 k-mesh) and 40 s (6×6×6 k-mesh) on 4 vCPUs (Intel Xeon).", "PBEsol relaxation (29 atoms, 5×5×5 k-mesh, 4 steps): 12 s on 16 vCPUs (Intel Xeon).", "PBEsol+SOC DFPT electron–phonon coupling with its ground state, Boltzmann resistivity and Eliashberg equations, stopped early after an imaginary phonon (29 atoms, 108 k-points, 4-point q-mesh): 22 min on 60 vCPUs (Intel Xeon).", "Together these used 22 vCPU-hours."]}}